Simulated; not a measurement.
{"formula": "Mg2In3Ga", "space_group": "Pmm2", "property": "electric field gradients and quadrupole couplings", "method": {"name": "r²SCAN", "program": "dft", "known_error": "In our tests on 74 crystals, 83 quadrupole couplings of various elements lay typically 10% from the measured ones, and within 25% four times in five, though small ones can be far off."}, "notes": ["The gradients are for atoms at rest. Vzz is the tensor's principal value of largest size. A coupling is the size of eQVzz/h, for the isotope's tabulated quadrupole moment Q (Stone, IAEA, INDC(NDS)-0833, 2021). A site's number counts its element's sites in the structure's order.", "Spin–orbit coupling is left out, which can move the gradients at and beside In. In our tests it moved some heavy elements' by next to nothing, and Bi's in Bi₂Se₃ by over half."], "caution": "Some of these results are doubtful; see the notes after them.", "structure": {"cell": {"a": 3.108, "b": 4.304, "c": 10.314}, "sites": [["Mg", "1a", 0, 0, 0], ["Mg", "1b", 0, 0.5, 0.4607], ["In", "1c", 0.5, 0, 0.2971], ["In", "1c", 0.5, 0, 0.623], ["In", "1d", 0.5, 0.5, 0.8289], ["Ga", "1d", 0.5, 0.5, 0.1175]], "relaxed_in": "r²SCAN", "starting_structure": "a calculated one from the Alexandria database"}, "values": {"sites": {"Mg1": {"Vzz_1e21_V_per_m2": 1.01, "asymmetry": 0.05, "isotope": "25Mg", "quadrupole_coupling_size_MHz": 4.87, "highest_NQR_line_MHz": 1.46}, "Mg2": {"Vzz_1e21_V_per_m2": 0.95, "asymmetry": 0.67, "isotope": "25Mg", "quadrupole_coupling_size_MHz": 4.57, "highest_NQR_line_MHz": 1.28}, "In1": {"Vzz_1e21_V_per_m2": -3.39, "asymmetry": 0.28, "isotope": "115In", "quadrupole_coupling_size_MHz": 63.3, "highest_NQR_line_MHz": 10.5}, "In2": {"Vzz_1e21_V_per_m2": 4.4, "asymmetry": 0.49, "isotope": "115In", "quadrupole_coupling_size_MHz": 82.2, "highest_NQR_line_MHz": 13.4}, "In3": {"Vzz_1e21_V_per_m2": null}, "Ga": {"Vzz_1e21_V_per_m2": -4.83, "asymmetry": 0.24, "Vzz_axis": "along b", "isotope": "69Ga", "quadrupole_coupling_size_MHz": 20.0, "highest_NQR_line_MHz": 10.1}}}, "ground_state": {"method": "r²SCAN", "program": "dft", "energy_above_hull_meV_per_atom": 73, "magnetic_order": "none"}, "notes_on_the_results": {"notes": ["In 10²¹ V/m², Vzz comes out as −1.92 (asymmetry 0.14) at In3. That isn't given as a value, since it changes much with the k-points.", "At Ga, a coarser mesh of k-points changes the gradient by 5%.", "By Löwdin's projections, Ga's p orbital along the axis of Vzz holds 0.94 electrons, and the two across it 0.75 each on average. These counts move charge from anions to cations, so they compare only between sites with like neighbours, and to about 0.03 electron. In our tests an imbalance of under 0.2 electron followed the gradient poorly.", "At Mg1, Mg2, In1 and In2, a coarser mesh of k-points may change the gradient by up to a quarter, or by 0.04 × 10²¹ V/m² where it is small."]}, "run_times": {"this_property": ["r²SCAN single point with electric field gradients (6 atoms, 2,856 k-points): 27 s on 16 vCPUs (AMD EPYC).", "r²SCAN single point with electric field gradients (6 atoms, 1,320 k-points): 54 s on 4 vCPUs (Intel Xeon).", "r²SCAN single point (6 atoms, 648 k-points): 37 s on 4 vCPUs (Intel Xeon).", "Together these used 13 vCPU-minutes."]}}